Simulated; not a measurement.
{"formula": "Ba2MgB6O12", "space_group": "R-3", "property": "point defect", "of": {"defect": "F on O's site", "site": ["O", "18f", 0.005, 0.7674, 0.0794]}, "method": {"name": "r²SCAN supercell at one k-point, searched from several starting structures in PBEsol, corrected for its size, and set against HSE06's band edges", "program": "VASP 6.6.1, with our DFT code for the band edges and the permittivity, and pydefect 0.10.1 for the correction"}, "notes": ["Charges from +1 to −1 were calculated, in a supercell of 84 atoms whose images lie 9.9 Å apart. There, at one mean-value k-point, away from Γ, VASP relaxed eleven defect structures with PBEsol, and then, with r²SCAN, the best at each charge that the defect held. A relaxation stops, often at its first step in the second functional, once it is predicted to gain under 4 meV more in the first or 8 meV in the second, and that gain is counted. One that runs out of steps may have up to 50 meV left. The size correction (after Kumagai and Oba) uses a static permittivity of 6.5 to 7.8 by axis. Of two sites it is on the one that is lowest at a charge of +1, by 1.50 eV in PBEsol. Its other charges were started only there, and on another site its levels may differ.", "The remaining notes are on the crystal's structure and ground state.", "The gap in r²SCAN is typically 20 to 30% too narrow, by our tests."], "caution": "Some of these results are doubtful; see the notes after them.", "structure": {"cell": {"a": 7.079, "c": 16.611}, "sites": [["Ba", "6c", 0, 0, 0.2114], ["Mg", "3a", 0, 0, 0], ["B", "18f", 0.0563, 0.2245, 0.5885], ["O", "18f", 0.005, 0.7674, 0.0794], ["O", "18f", 0.0534, 0.2153, 0.4113]], "relaxed_in": "r²SCAN", "starting_structure": "a measured one from the Crystallography Open Database"}, "values": {"host_band_gap_eV": 7.19, "stable_charges": [1, -1], "transition_levels": [{"charges": "+1/-1", "above_valence_band_eV": 4.96, "below_conduction_band_eV": 2.23}], "formation_energy_with_fermi_level_at_valence_band_top_eV": {"+1": -2.36, "0": 2.87, "-1": 7.55}, "formation_energy_with_fermi_level_in_mid_gap_eV": 1.23, "growth_for_these_energies": {"favours_the_defect": "most", "chemical_potentials_from_elements_at_0_K_eV": {"F": -5.26, "O": -4.36}, "in_equilibrium_with": ["solid BaB₂O₄ from our own calculations", "solid Mg₂B₂O₅ from the Materials Project", "solid BaB₆ from the Materials Project", "solid Ba₄B₁₁O₂₀F"]}, "capture_of_a_carrier": {"charge_before": -1, "captures": "hole", "zero_phonon_line_eV": 4.69, "relaxation_energy_eV": 2.3, "mean_phonon_energy_meV": 89, "huang_rhys_factor": null, "classical_barrier_to_nonradiative_capture_eV": 0.62, "emission_peak_if_radiative_eV": 2.39, "emission_width_at_300_K_eV": 1.1}}, "ground_state": {"method": "r²SCAN", "program": "our DFT code", "energy_above_hull_meV_per_atom": 0, "magnetic_order": "none"}, "notes_on_the_results": {"notes": ["Aligned by the mean electrostatic potential, HSE06's valence-band top lies 0.86 eV below r²SCAN's, and its conduction-band bottom 0.26 eV above r²SCAN's, whose gap is 6.08 eV with the supercell's settings. Unless it is said below, a deep level stays put while those edges move, so its depth changes by that edge's shift.", "The level (+1/−1) takes more than one electron at once (negative U), and there the charge 0 lies 0.27 eV higher.", "At a charge of +1, it has 1 B at 1.37 Å, where O had 1 B at 1.32 Å. At a charge of −1, it has 1 B at 1.56 Å, where O had 1 B at 1.32 Å, and lies 0.3 Å off the site, and 2 B atoms have moved 0.7 to 0.8 Å off their sites.", "At a charge of −1 the defect can capture a hole from the valence-band top, which frees 4.69 eV. The atoms then move, by 6.2 amu^½ Å in mass-weighted distance, and give 2.30 eV to phonons, so the emission peaks at 2.39 eV. Of that relaxation, 0.38 eV is the correction for the cell's size, mostly for the ions' polarisation beyond it. The motion and its forces are only those within the cell. By the forces that set off that motion, the phonons' mean energy is 89 meV, and so the Huang–Rhys factor is 26. That makes the band 1.06 eV wide at half its height in the cold, and 1.10 eV at 300 K. The two states' parabolas cross 0.62 eV up, which is the classical barrier to capture without light. Any error in HSE06's gap passes into these energies. This capture is at the level (0/−1), 4.69 eV above the valence-band top and 2.50 eV below the conduction-band bottom. That isn't among the levels above, since the state at a charge of 0 misses being stable by 0.27 eV where it comes nearest. In that state, with one unpaired electron and 58% of the atoms' spin on one B, it has 1 B at 1.47 Å and 1 Mg at 2.10 Å, where O had 1 B at 1.32 Å and 1 Mg at 2.12 Å, and lies 0.3 Å off the site. Stiff modes rule the phonons' mean energy, and far softer ones the atoms' motion, so that Huang–Rhys factor can't be trusted. The hole is taken from its band's edge, though by this method it first traps itself in this crystal, by 0.90 eV, which would lower the zero-phonon line by as much. In our tests in GaN, this method's emission peaks were 0.15 to 0.9 eV too low.", "F₂ and O₂ are taken as no richer than at 1000 K and 1 bar, and all else is at 0 K. With the Fermi level less than 2.36 eV above the valence-band top its energy is below zero, so it would form until it had pushed the Fermi level back.", "Only the nearest neighbours are listed, so longer bonds may be left out. HSE06 often makes so wide a gap too narrow, by a few tenths of an eV or, in the widest, by over 2 eV, so levels may lie further from one edge or both than is given, and one just inside the true gap may be missed. The edges' error also passes into the formation energies of charged states, and of those with a shallow or localised carrier."], "on_the_method": {"known_error": "Twenty donors' levels were 0.15 eV from measured ones on average, but the seven deeper than 0.1 eV were 0.4 off and the worst 1.4; formation energies were 0.5 eV off for Schottky and Frenkel pairs, nearly all in halides, and a like calculation of neutral oxygen vacancies was 0.8 eV off."}}, "run_times": {"this_property": ["Our DFT code, r²SCAN single point (21 atoms, 50 k-points): 8 s on 4 vCPUs (AMD EPYC).", "Our DFT code, HSE06 single point with band energies (21 atoms, 3×3×3 k-mesh, bands at 2 k-points): 46 s on 16 vCPUs (AMD EPYC).", "Our DFT code, r²SCAN single point with band energies (21 atoms, 80 k-points, bands at 4 k-points): 15 s on 4 vCPUs (AMD EPYC).", "Our DFT code, r²SCAN DFPT Γ-point phonons, permittivity and Born charges with their ground state (21 atoms, 50 k-points, further k-points of its own for the field's response): 28 s on 16 vCPUs (AMD EPYC).", "pydefect, finite-size charge corrections, 11 runs: 2 to 3 s each on 4 vCPUs (AMD EPYC), summing to 25 s.", "Its runs, timed or not, include those on the perfect crystal, and any on an element, but not those behind its hull of competing phases."]}}